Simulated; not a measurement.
{"material": "amorphous SiO₂/largely crystalline HfO₂ with an oxide layer of 50% Ag and 50% Mg", "family": "dipole layers between amorphous silica and largely crystalline hafnia", "design": {"dopant": "Mg", "codopant": "Ag", "share": 50}, "added_cations_1e14_per_cm2": {"Ag": 3.63, "Mg": 3.63}, "method": "Learned potentials made this structure. NEP89 quenched the two films, and PET-MAD relaxed them, and then, with every mass set to 25 u, melted the middle of the stack at 5000 K, held it at 3200 K for 4.5 ps, cooled it to 1400 K in 9 ps and then to 100 K, and relaxed it. r²SCAN at 500 eV (PAW, Γ point, dipole correction) then relaxed it for up to 12 steps, towards 0.12 eV/Å. Atoms tagged 0 stayed where the potentials put them, and those tagged 2 moved as one body. The undoped stacks' and crystalline oxides' values were calculated beforehand in the DFT code, with the same PAW files. A threshold shift is the vacuum step of a blank, which is the same stack with a layer of HfO₂, less this stack's.", "check_against_measurements": "This method missed its check: for six elements, differences between mean shifts were 0.32 V off, where 0.25 was allowed and predicting no change gives 0.44. That supports a large change's direction, and not its size. The other quantities are unchecked. No measured shift was compared for Ag.", "limits": "There is no silicon channel, gate metal or fixed charge, and the layer was put at the interface by hand. The potentials have no explicit long-range electrostatics. PET-MAD's energies favour large dipoles more than r²SCAN's do, so it probably exaggerates differences between layers. The slab's free faces can set its gap. The melt's height is fixed by an assumed volume for each oxide, which the added thickness mostly repeats.", "note": "This is one small glass. Its step scatters from glass to glass by 0.6 to 1.2 V, depending on the layer, so only the mean of many is a prediction. A state's shares are as the DFT code divides it among the atoms, and another division would give other shares.", "zero_of_the_shifts": "The blank only adds HfO₂ to HfO₂, which should shift nothing, yet its vacuum step lies 0.26 ± 0.05 V from that of the stack with no layer, for an unknown cause. So the zero of these shifts is unsure by about that much, and those from the blank were mostly more negative than the measured ones.", "threshold_shift_of_all_cells_V": {"mean": -0.776, "standard_error": 0.081, "cells": 123, "mean_from_the_stack_with_no_layer": -0.506}, "r2SCAN": {"vacuum_step_hafnia_less_silica_eV": -0.217, "slab_gap_eV": 2.754, "highest_filled_state_shares": {"O": 0.39, "Si": 0.01, "Hf": 0.02, "Mg": 0.01, "Ag": 0.57}, "lowest_empty_state_shares": {"O": 0.49, "Si": 0.05, "Hf": 0.09, "Mg": 0.02, "Ag": 0.34}, "threshold_shift_V": -1.689, "largest_force_left_eV_per_angstrom": 0.077, "dopants": {"Ag": {"effective_coordination_number": 2.86, "oxygen_bond_angstrom": 2.292, "share_of_its_oxygens_on_Si": 0.55, "share_of_its_oxygens_on_Hf": 0.73}, "Mg": {"effective_coordination_number": 3.7, "oxygen_bond_angstrom": 2.011, "share_of_its_oxygens_on_Si": 0.35, "share_of_its_oxygens_on_Hf": 0.71}}, "Si_O_Si_bridges": 42, "oxygens_on_one_Si": 12, "O_O_bonds": 0}, "structure_from_the_learned_potentials": {"cell_angstrom": [10.5, 10.5, 28.0], "elements": "O O O O O Si O Si O O O O Si O Si O Si O Si O O O O Si O Si Si Si O Si O O O Si O Si Si O Si Si O O Si O O Si O Si O O O O O O O Si Si O O O O Si O O O O O O Si O O Si O Hf O O O O Hf Hf O O Hf O O Hf O O Hf O Hf O O O O O Hf O Hf O O O O O O O Hf O O O Hf Hf Hf O O Hf O Hf Hf O O O Hf Hf Hf O O O O O O Hf Hf Hf O O Hf O O O O O O Hf Mg Mg Mg Ag Mg Ag O O Ag O O O O Ag", "tags": "00010111010101100110000000010110111000000010110111001100010111111011110112222121121122112121222212112222122121122112121222111122211211121111121211111111111111", "positions_angstrom": [[1.98, 3.914, 7.809], [7.871, 2.614, 7.927], [5.545, 5.747, 6.431], [6.346, 8.347, 12.886], [4.013, 0.08, 5.851], [3.202, 0.189, 12.072], [4.523, 6.759, 9.031], [8.271, 5.676, 13.773], [9.98, 6.447, 5.049], [7.377, 5.025, 12.494], [4.756, 4.007, 8.198], [4.772, 10.383, 11.803], [0.583, 4.335, 8.538], [6.096, 8.704, 10.323], [5.382, 8.215, 8.956], [0.914, 9.46, 8.788], [7.845, 2.907, 6.312], [9.312, 6.684, 13.182], [2.334, 10.167, 9.307], [8.814, 4.104, 5.791], [8.344, 1.584, 5.476], [6.611, 7.559, 8.108], [1.002, 4.284, 5.395], [5.262, 9.753, 6.467], [1.362, 9.98, 6.275], [8.335, 0.04, 5.999], [10.143, 5.045, 5.89], [7.943, 1.513, 11.782], [5.351, 8.254, 5.843], [6.734, 8.065, 14.453], [8.96, 1.98, 12.931], [2.798, 0.661, 8.102], [10.33, 0.063, 16.264], [6.668, 1.787, 15.708], [6.885, 6.408, 14.458], [9.176, 7.733, 5.688], [5.084, 4.227, 6.629], [10.095, 8.07, 6.984], [2.203, 3.553, 6.221], [0.196, 9.522, 7.34], [6.27, 3.27, 6.061], [4.989, 9.603, 8.054], [1.854, 5.398, 11.0], [9.394, 0.018, 7.254], [8.721, 1.517, 10.308], [4.559, 5.16, 9.416], [2.123, 1.965, 5.916], [2.939, 8.033, 11.304], [7.346, 0.018, 11.925], [5.745, 4.938, 10.587], [6.756, 10.362, 6.338], [8.835, 9.25, 5.07], [4.191, 7.25, 11.813], [7.944, 0.81, 15.325], [10.26, 2.956, 8.711], [2.582, 0.539, 6.503], [6.294, 7.138, 6.561], [3.221, 8.886, 9.858], [7.734, 7.048, 5.88], [2.67, 4.679, 18.603], [8.232, 4.073, 10.07], [7.053, 4.139, 11.164], [4.556, 5.163, 14.0], [1.819, 4.721, 12.425], [2.354, 0.638, 10.662], [10.331, 5.324, 7.492], [3.211, 4.857, 10.23], [0.667, 4.982, 9.984], [8.768, 2.758, 9.247], [3.143, 1.327, 13.181], [3.7, 4.014, 5.813], [6.107, 9.49, 11.726], [10.374, 10.203, 13.695], [1.708, 7.315, 21.423], [5.206, 0.632, 22.951], [10.458, 0.945, 21.124], [5.205, 3.439, 22.889], [1.194, 7.797, 15.016], [8.709, 2.065, 21.418], [4.572, 9.788, 16.645], [2.495, 9.236, 12.344], [1.706, 0.632, 22.946], [3.446, 2.759, 18.496], [6.726, 2.612, 11.613], [5.209, 8.692, 22.897], [5.209, 7.316, 21.428], [9.692, 4.824, 18.073], [1.492, 7.144, 19.208], [3.459, 9.98, 22.522], [3.37, 1.049, 17.339], [10.46, 9.982, 22.52], [9.888, 8.203, 16.95], [3.457, 0.946, 21.131], [8.708, 5.88, 22.948], [5.203, 5.878, 22.951], [6.962, 8.724, 20.946], [3.168, 1.683, 15.312], [10.458, 6.198, 21.129], [8.517, 4.014, 16.855], [5.192, 6.944, 19.284], [1.706, 5.878, 22.944], [3.457, 6.199, 21.128], [1.704, 3.439, 22.884], [6.957, 6.2, 21.136], [1.504, 2.271, 19.097], [3.451, 3.468, 20.934], [10.455, 4.728, 22.513], [7.047, 2.219, 17.272], [10.457, 8.719, 20.943], [0.963, 9.916, 18.38], [9.985, 1.371, 14.648], [3.454, 4.729, 22.515], [5.206, 2.064, 21.422], [1.301, 2.231, 14.967], [3.196, 8.501, 17.391], [6.959, 9.982, 22.527], [5.207, 1.942, 19.278], [1.706, 2.064, 21.415], [8.478, 9.635, 16.592], [1.711, 8.69, 22.892], [8.706, 3.44, 22.887], [10.453, 3.47, 20.93], [1.465, 9.139, 16.374], [5.274, 4.774, 15.853], [10.392, 1.178, 18.26], [8.752, 2.014, 19.305], [6.956, 3.473, 20.936], [6.958, 0.95, 21.137], [8.709, 8.691, 22.9], [8.906, 4.725, 14.934], [6.611, 3.26, 15.076], [6.956, 4.73, 22.52], [7.023, 1.011, 18.88], [3.434, 6.614, 18.465], [8.639, 7.296, 19.336], [8.712, 0.633, 22.948], [10.325, 8.266, 18.899], [8.84, 10.195, 18.526], [4.142, 6.097, 16.724], [5.572, 8.535, 15.431], [3.983, 3.315, 16.48], [3.466, 8.722, 20.941], [9.75, 2.373, 16.708], [8.709, 7.318, 21.428], [5.492, 6.158, 12.605], [10.112, 8.253, 13.935], [7.006, 6.25, 18.939], [2.748, 6.466, 14.406], [0.699, 4.483, 19.21], [3.633, 3.449, 13.022], [8.186, 8.602, 14.858], [6.466, 10.047, 17.543], [0.573, 4.537, 14.182], [5.282, 0.972, 15.438], [2.915, 10.146, 15.354], [6.82, 5.11, 17.273], [1.707, 7.03, 11.046], [0.192, 0.392, 11.619]]}, "structure_after_r2SCAN": {"cell_angstrom": [10.5, 10.5, 28.0], "elements": "O O O O O Si O Si O O O O Si O Si O Si O Si O O O O Si O Si Si Si O Si O O O Si O Si Si O Si Si O O Si O O Si O Si O O O O O O O Si Si O O O O Si O O O O O O Si O O Si O Hf O O O O Hf Hf O O Hf O O Hf O O Hf O Hf O O O O O Hf O Hf O O O O O O O Hf O O O Hf Hf Hf O O Hf O Hf Hf O O O Hf Hf Hf O O O O O O Hf Hf Hf O O Hf O O O O O O Hf Mg Mg Mg Ag Mg Ag O O Ag O O O O Ag", "tags": "00010111010101100110000000010110111000000010110111001100010111111011110112222121121122112121222212112222122121122112121222111122211211121111121211111111111111", "positions_angstrom": [[1.98, 3.914, 7.809], [7.871, 2.614, 7.927], [5.545, 5.747, 6.431], [6.108, 8.436, 12.844], [4.013, 0.08, 5.851], [3.088, 0.211, 12.04], [4.47, 6.775, 8.954], [7.992, 5.672, 13.765], [9.98, 6.447, 5.049], [7.207, 4.973, 12.463], [4.756, 4.007, 8.198], [4.667, 10.491, 11.744], [0.583, 4.335, 8.538], [6.016, 8.724, 10.307], [5.358, 8.21, 8.935], [0.914, 9.46, 8.788], [7.845, 2.907, 6.312], [9.057, 6.685, 13.22], [2.302, 10.185, 9.303], [8.814, 4.104, 5.791], [8.344, 1.584, 5.476], [6.611, 7.559, 8.108], [1.002, 4.284, 5.395], [5.262, 9.753, 6.467], [1.362, 9.98, 6.275], [8.335, 0.04, 5.999], [10.143, 5.045, 5.89], [7.818, 1.538, 11.703], [5.351, 8.254, 5.843], [6.372, 8.061, 14.394], [8.747, 2.063, 12.892], [2.798, 0.661, 8.102], [9.918, 0.155, 16.273], [6.251, 1.819, 15.6], [6.565, 6.413, 14.337], [9.176, 7.733, 5.688], [5.084, 4.227, 6.629], [10.095, 8.07, 6.984], [2.203, 3.553, 6.221], [0.196, 9.522, 7.34], [6.27, 3.27, 6.061], [4.989, 9.603, 8.054], [1.784, 5.449, 10.985], [9.394, 0.018, 7.254], [8.687, 1.529, 10.289], [4.491, 5.185, 9.382], [2.123, 1.965, 5.916], [2.865, 8.049, 11.261], [7.247, 0.041, 11.853], [5.682, 4.98, 10.527], [6.756, 10.362, 6.338], [8.835, 9.25, 5.07], [4.095, 7.216, 11.724], [7.541, 0.861, 15.222], [10.26, 2.956, 8.711], [2.582, 0.539, 6.503], [6.294, 7.138, 6.561], [3.194, 8.917, 9.844], [7.734, 7.048, 5.88], [2.2, 4.689, 18.468], [8.198, 4.094, 10.054], [6.964, 4.141, 11.092], [4.242, 5.194, 13.919], [1.684, 4.792, 12.412], [2.237, 0.647, 10.643], [10.331, 5.324, 7.492], [3.147, 4.899, 10.211], [0.616, 4.997, 9.968], [8.762, 2.775, 9.248], [2.913, 1.346, 13.137], [3.7, 4.014, 5.813], [5.979, 9.556, 11.679], [10.045, 10.222, 13.779], [1.192, 7.352, 21.299], [4.69, 0.67, 22.827], [9.942, 0.983, 21.001], [4.689, 3.477, 22.765], [0.866, 7.83, 15.046], [8.193, 2.102, 21.294], [4.174, 9.756, 16.515], [2.444, 9.236, 12.326], [1.19, 0.67, 22.822], [2.958, 2.767, 18.407], [6.589, 2.605, 11.445], [4.694, 8.73, 22.773], [4.693, 7.354, 21.304], [9.217, 4.912, 18.032], [0.996, 7.127, 19.082], [2.943, 10.018, 22.398], [2.809, 1.068, 17.242], [9.944, 10.02, 22.397], [9.473, 8.28, 16.83], [2.942, 0.984, 21.007], [8.193, 5.917, 22.824], [4.688, 5.916, 22.827], [6.446, 8.762, 20.822], [2.781, 1.713, 15.251], [9.942, 6.236, 21.005], [8.095, 4.032, 16.833], [4.696, 6.958, 19.158], [1.191, 5.916, 22.82], [2.942, 6.237, 21.004], [1.188, 3.477, 22.76], [6.442, 6.238, 21.012], [1.016, 2.307, 19.027], [2.936, 3.506, 20.81], [9.94, 4.766, 22.389], [6.612, 2.239, 17.166], [9.942, 8.757, 20.819], [0.489, 9.921, 18.362], [9.639, 1.457, 14.654], [2.938, 4.766, 22.391], [4.691, 2.102, 21.298], [0.94, 2.324, 14.843], [2.773, 8.547, 17.33], [6.443, 10.02, 22.403], [4.72, 1.974, 19.151], [1.191, 2.102, 21.291], [8.063, 9.722, 16.522], [1.195, 8.728, 22.768], [8.191, 3.478, 22.763], [9.937, 3.508, 20.806], [1.074, 9.242, 16.339], [4.847, 4.778, 15.791], [9.933, 1.191, 18.24], [8.244, 2.068, 19.19], [6.44, 3.511, 20.812], [6.442, 0.987, 21.013], [8.194, 8.729, 22.776], [8.569, 4.703, 14.928], [6.17, 3.277, 14.947], [6.44, 4.767, 22.396], [6.537, 1.035, 18.781], [2.944, 6.629, 18.346], [8.118, 7.347, 19.211], [8.197, 0.671, 22.824], [9.838, 8.248, 18.787], [8.351, 10.238, 18.459], [3.676, 6.106, 16.615], [5.151, 8.475, 15.328], [3.585, 3.314, 16.42], [2.951, 8.76, 20.817], [9.362, 2.434, 16.66], [8.193, 7.356, 21.304], [5.303, 6.06, 12.548], [9.741, 8.268, 14.035], [6.51, 6.27, 18.841], [2.438, 6.556, 14.341], [0.244, 4.537, 19.115], [3.462, 3.431, 12.97], [7.792, 8.613, 14.855], [6.015, 10.063, 17.44], [0.306, 4.669, 14.113], [4.87, 0.977, 15.38], [2.543, 10.165, 15.25], [6.375, 5.137, 17.173], [1.616, 7.078, 10.973], [0.13, 0.324, 11.772]]}, "run_times": ["melt and quench of 2 cells with the learned potential PET-MAD, 64 runs (158 atoms): 2,712 to 5,168 s each on 4 vCPUs (AMD EPYC, Intel Xeon).", "r²SCAN relaxation, 124 runs (158 atoms): 103 to 993 s each on 16 vCPUs (AMD EPYC, Intel Xeon).", "HSE06 single point, 3 runs (158 atoms): 887 to 1,082 s each on 16 vCPUs (Intel Xeon)."]}